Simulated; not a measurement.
{"series": "On oxides, a metal atom takes 4 HCOO", "what_changes": "the surface", "about": "These values are gathered from the members' own records, and the series may have further members that aren't given here. A pair of members is compared in the methods that have both. The methods disagree on it if two put it in opposite orders, each by more than any stated margin, and it's otherwise too close to tell if one is within that margin. Signs are counted likewise. A percentage is null where the mean size is within the margin. Agreement between methods doesn't show that they're right.", "quantities": [{"quantity": "the energy to take up the last ligand from its acid, in eV", "methods_and_checks": ["A model of a step in thermal atomic layer etching. Materials and reagents are varied systematically, so this pair needn't be a known or workable etch. Each value is the energy of its equation's right side less the left, so a large positive one is a very unfavourable step. What isn't in square brackets is a gas. Each gas is the one written molecule, though some would condense or form dimers, as those of Al and Ga do strongly. Plane-wave PAW DFT, with no zero-point terms. Learned potentials proposed the structures, r²SCAN+rVV10 converged them, and any other method is a single point on those. RPBE has no dispersion term, so can put a state that dispersion binds, as it does a large adsorbed molecule, far too high. This sort missed our check against whether acetylacetone etches oxide powders continuously, a little or not at all, which tests only an order. Over 9 cases, the energy of an atom's whole removal from one flat face in r²SCAN+rVV10 put 7 of 20 like pairs (35%) in the measured order, where the mark was 75% and chance gives 50%. So these energies alone don't tell which oxides an acid etches. No other acid was tested. Split afterwards, 4 of 6 pairs of one valence were right, but only 3 of the other 14. The likely reason is that these energies lack the entropy of the gas that is used up, and so favour a metal that takes more ligands. With two or more ligands on the atom, one search alone can miss a far lower form. "], "members": [{"member": "amorphous SiO₂ with 1.4 free OH per nm²", "note": "[Si with 3 HCOO, 3 H] + HCOOH → [Si with 4 HCOO, 4 H]. With 3 HCOO, 1 of the surface's own O has changed site. That state's energy includes this, on which the methods can differ much. With 3 HCOO, the Si atom has moved 2.3 Å from its site, and is already partly removed. With 4 HCOO, the Si atom has moved 3.6 Å from its site, and is already partly removed. By a learned potential, the surface with 3 HCOO on its Si atom and 3 H on its O atoms is metastable by about 1.3 eV. The reacting Si is in a strained three-membered ring, so it's probably more reactive than most of a silica surface. The whole face can rebuild to a lower form. Its own record lists a doubt.", "r²SCAN+rVV10": -0.44, "HSE06-D3(BJ)": -0.1, "rev-vdW-DF2": -0.23, "RPBE": 1.18, "ωB97M-V": -0.26}, {"member": "bare amorphous HfO₂", "note": "[Hf with 3 HCOO, 3 H] + HCOOH → [Hf with 4 HCOO, 4 H]. With 3 HCOO, 1 of the surface's own O has changed site. That state's energy includes this, on which the methods can differ much. With 4 HCOO, 1 of the surface's own O has changed site. That state's energy includes this, on which the methods can differ much. With 4 HCOO, a ligand is mainly bonded to a neighbouring Hf atom. By a learned potential, the surface with 4 HCOO on its Hf atom and 4 H on its O atoms is metastable by about 0.5 eV. Its own record lists a doubt.", "r²SCAN+rVV10": -1.06, "HSE06-D3(BJ)": -0.94, "ωB97M-V": -1.11}, {"member": "bare anatase TiO₂(101)", "note": "[Ti with 3 HCOO, 3 H] + HCOOH → [Ti with 4 HCOO, 4 H]. With 3 HCOO, 1 of the surface's own O has changed site. That state's energy includes this, on which the methods can differ much. With 4 HCOO, the Ti atom has moved 3.0 Å from its site, and is already partly removed. By a learned potential, the surface with 3 HCOO on its Ti atom and 3 H on its O atoms is metastable by about 0.5 eV. Its own record lists a doubt.", "r²SCAN+rVV10": -0.88, "HSE06-D3(BJ)": -0.88, "ωB97M-V": -1.04}, {"member": "bare monoclinic HfO₂(-111)", "note": "No reliable value was found."}, {"member": "bare monoclinic ZrO₂(-111)", "note": "[Zr with 3 HCOO, 3 H] + HCOOH → [Zr with 4 HCOO, 4 H]. With 3 HCOO, 1 of the surface's own O has changed site. That state's energy includes this, on which the methods can differ much. With 3 HCOO, a ligand is mainly bonded to a neighbouring Zr atom. With 4 HCOO, 1 of the surface's own O has changed site. That state's energy includes this, on which the methods can differ much. By a learned potential, the surface with 4 HCOO on its Zr atom and 4 H on its O atoms is metastable by about 1.3 eV.", "r²SCAN+rVV10": -1.11, "HSE06-D3(BJ)": -1.07, "rev-vdW-DF2": -0.94, "RPBE": -0.17, "ωB97M-V": -1.1}, {"member": "bare rutile GeO₂(110)", "note": "[Ge with 3 HCOO, 3 H] + HCOOH → [Ge with 4 HCOO, 4 H]. With 3 HCOO, the Ge atom has moved 2.1 Å from its site, and is already partly removed. With 4 HCOO, the Ge atom has moved 5.8 Å from its site, and is already partly removed. By a learned potential, the surface with 3 HCOO on its Ge atom and 3 H on its O atoms is metastable by about 2.7 eV. Its own record lists a doubt.", "r²SCAN+rVV10": -0.69, "HSE06-D3(BJ)": -0.59, "rev-vdW-DF2": -0.46, "RPBE": -0.2, "ωB97M-V": -0.7}, {"member": "bare rutile SnO₂(110)", "note": "[Sn with 3 HCOO, 3 H] + HCOOH → [Sn with 4 HCOO, 4 H]. With 3 HCOO, 1 proton lies under the surface, and no way there was calculated. So that state's energy isn't that of binding on top. With 3 HCOO, 1 of the surface's own O has changed site. That state's energy includes this, on which the methods can differ much. With 4 HCOO, the Sn atom has moved 5.4 Å from its site, and is already partly removed. By a learned potential, the surface with 3 HCOO on its Sn atom and 3 H on its O atoms is metastable by about 3.8 eV. Its own record lists a doubt.", "r²SCAN+rVV10": -0.22, "HSE06-D3(BJ)": -0.13, "rev-vdW-DF2": -0.1, "RPBE": -0.1, "ωB97M-V": -0.19}, {"member": "bare rutile TiO₂(110)", "note": "[Ti with 3 HCOO, 3 H] + HCOOH → [Ti with 4 HCOO, 4 H]. With 3 HCOO, the Ti atom has moved 2.0 Å from its site, and is already partly removed. With 4 HCOO, 1 of the surface's own O has changed site. That state's energy includes this, on which the methods can differ much. With 4 HCOO, the Ti atom has moved 4.9 Å from its site, and is already partly removed. By a learned potential, the surface with 4 HCOO on its Ti atom and 4 H on its O atoms is metastable by about 1.0 eV. Its own record lists a doubt.", "r²SCAN+rVV10": -0.85, "HSE06-D3(BJ)": -0.68, "rev-vdW-DF2": -0.74, "RPBE": -0.09, "ωB97M-V": -0.98}]}, {"quantity": "the energy for the atom to leave with its ligands, in eV", "methods_and_checks": ["A model of a step in thermal atomic layer etching. Materials and reagents are varied systematically, so this pair needn't be a known or workable etch. Each value is the energy of its equation's right side less the left, so a large positive one is a very unfavourable step. What isn't in square brackets is a gas. Each gas is the one written molecule, though some would condense or form dimers, as those of Al and Ga do strongly. Plane-wave PAW DFT, with no zero-point terms. Learned potentials proposed the structures, r²SCAN+rVV10 converged them, and any other method is a single point on those. RPBE has no dispersion term, so can put a state that dispersion binds, as it does a large adsorbed molecule, far too high. This sort missed our check against whether acetylacetone etches oxide powders continuously, a little or not at all, which tests only an order. Over 9 cases, the energy of an atom's whole removal from one flat face in r²SCAN+rVV10 put 7 of 20 like pairs (35%) in the measured order, where the mark was 75% and chance gives 50%. So these energies alone don't tell which oxides an acid etches. No other acid was tested. Split afterwards, 4 of 6 pairs of one valence were right, but only 3 of the other 14. The likely reason is that these energies lack the entropy of the gas that is used up, and so favour a metal that takes more ligands. With two or more ligands on the atom, one search alone can miss a far lower form. "], "members": [{"member": "amorphous SiO₂ with 1.4 free OH per nm²", "note": "[Si with 4 HCOO, 4 H] → [vacancy, 4 H] + Si(HCOO)₄. With 4 HCOO, the Si atom has moved 3.6 Å from its site, and is already partly removed. Around the vacancy, 1 proton lies under the surface, and no way there was calculated. So that state's energy isn't that of binding on top. Around the vacancy, 1 of the surface's own O has changed site. That state's energy includes this, on which the methods can differ much. By a learned potential, the surface with 4 HCOO on its Si atom and 4 H on its O atoms is metastable by about 1.3 eV. The reacting Si is in a strained three-membered ring, so it's probably more reactive than most of a silica surface. The whole face can rebuild to a lower form. Its own record lists a doubt.", "r²SCAN+rVV10": 1.88, "HSE06-D3(BJ)": 1.61, "rev-vdW-DF2": 1.53, "RPBE": -0.77, "ωB97M-V": 1.68}, {"member": "bare amorphous HfO₂", "note": "[Hf with 4 HCOO, 4 H] → [vacancy, 4 H] + Hf(HCOO)₄. With 4 HCOO, 1 of the surface's own O has changed site. That state's energy includes this, on which the methods can differ much. With 4 HCOO, a ligand is mainly bonded to a neighbouring Hf atom. By a learned potential, the surface with 4 HCOO on its Hf atom and 4 H on its O atoms is metastable by about 0.5 eV. Its own record lists a doubt.", "r²SCAN+rVV10": 3.84, "HSE06-D3(BJ)": 3.86, "rev-vdW-DF2": 3.03, "ωB97M-V": 4.11}, {"member": "bare anatase TiO₂(101)", "note": "[Ti with 4 HCOO, 4 H] → [vacancy, 4 H] + Ti(HCOO)₄. With 4 HCOO, the Ti atom has moved 3.0 Å from its site, and is already partly removed. Around the vacancy, 1 proton lies under the surface, and no way there was calculated. So that state's energy isn't that of binding on top. Its own record lists a doubt.", "r²SCAN+rVV10": 3.65, "HSE06-D3(BJ)": 3.98, "rev-vdW-DF2": 3.09, "RPBE": 1.06, "ωB97M-V": 3.87}, {"member": "bare monoclinic HfO₂(-111)", "note": "[Hf with 4 HCOO, 4 H] → [vacancy, 4 H] + Hf(HCOO)₄. With 4 HCOO, 2 of the surface's own O have changed site. That state's energy includes this, on which the methods can differ much. With 4 HCOO, a ligand is mainly bonded to a neighbouring Hf atom. By a learned potential, the surface with 4 HCOO on its Hf atom and 4 H on its O atoms is metastable by about 0.9 eV.", "r²SCAN+rVV10": 5.94, "HSE06-D3(BJ)": 5.98, "rev-vdW-DF2": 4.91, "ωB97M-V": 6.16}, {"member": "bare monoclinic ZrO₂(-111)", "note": "[Zr with 4 HCOO, 4 H] → [vacancy, 4 H] + Zr(HCOO)₄. With 4 HCOO, 1 of the surface's own O has changed site. That state's energy includes this, on which the methods can differ much. By a learned potential, the surface with 4 HCOO on its Zr atom and 4 H on its O atoms is metastable by about 1.3 eV.", "r²SCAN+rVV10": 5.89, "HSE06-D3(BJ)": 6.1, "rev-vdW-DF2": 5.1, "RPBE": 1.81, "ωB97M-V": 6.31}, {"member": "bare rutile GeO₂(110)", "note": "[Ge with 4 HCOO, 4 H] → [vacancy, 4 H] + Ge(HCOO)₄. With 4 HCOO, the Ge atom has moved 5.8 Å from its site, and is already partly removed. By a learned potential, the surface with 4 HCOO on its Ge atom and 4 H on its O atoms is metastable by about 2.3 eV. Its own record lists a doubt.", "r²SCAN+rVV10": 2.96, "HSE06-D3(BJ)": 2.84, "rev-vdW-DF2": 2.26, "RPBE": 0.11, "ωB97M-V": 3.09}, {"member": "bare rutile SnO₂(110)", "note": "[Sn with 4 HCOO, 4 H] → [vacancy, 4 H] + Sn(HCOO)₄. With 4 HCOO, the Sn atom has moved 5.4 Å from its site, and is already partly removed. By a learned potential, the surface with 4 HCOO on its Sn atom and 4 H on its O atoms is metastable by about 3.5 eV. Its own record lists a doubt.", "r²SCAN+rVV10": 3.57, "HSE06-D3(BJ)": 3.56, "rev-vdW-DF2": 2.84, "RPBE": 0.97, "ωB97M-V": 3.8}, {"member": "bare rutile TiO₂(110)", "note": "[Ti with 4 HCOO, 4 H] → [vacancy, 4 H] + Ti(HCOO)₄. With 4 HCOO, 1 of the surface's own O has changed site. That state's energy includes this, on which the methods can differ much. With 4 HCOO, the Ti atom has moved 4.9 Å from its site, and is already partly removed. By a learned potential, the surface with 4 HCOO on its Ti atom and 4 H on its O atoms is metastable by about 1.0 eV. Its own record lists a doubt.", "r²SCAN+rVV10": 3.47, "HSE06-D3(BJ)": 3.76, "rev-vdW-DF2": 3.06, "RPBE": 0.73, "ωB97M-V": 3.74}]}, {"quantity": "the energy of the whole removal from this site, in eV", "methods_and_checks": ["A model of a step in thermal atomic layer etching. Materials and reagents are varied systematically, so this pair needn't be a known or workable etch. Each value is the energy of its equation's right side less the left, so a large positive one is a very unfavourable step. What isn't in square brackets is a gas. Each gas is the one written molecule, though some would condense or form dimers, as those of Al and Ga do strongly. Plane-wave PAW DFT, with no zero-point terms. Learned potentials proposed the structures, r²SCAN+rVV10 converged them, and any other method is a single point on those. RPBE has no dispersion term, so can put a state that dispersion binds, as it does a large adsorbed molecule, far too high. This sort missed our check against whether acetylacetone etches oxide powders continuously, a little or not at all, which tests only an order. Over 9 cases, the energy of an atom's whole removal from one flat face in r²SCAN+rVV10 put 7 of 20 like pairs (35%) in the measured order, where the mark was 75% and chance gives 50%. So these energies alone don't tell which oxides an acid etches. No other acid was tested. Split afterwards, 4 of 6 pairs of one valence were right, but only 3 of the other 14. The likely reason is that these energies lack the entropy of the gas that is used up, and so favour a metal that takes more ligands. With two or more ligands on the atom, one search alone can miss a far lower form. "], "members": [{"member": "amorphous SiO₂ with 1.4 free OH per nm²", "note": "[surface] + 4 HCOOH → [vacancy, 4 H] + Si(HCOO)₄. Around the vacancy, 1 proton lies under the surface, and no way there was calculated. So that state's energy isn't that of binding on top. Around the vacancy, 1 of the surface's own O has changed site. That state's energy includes this, on which the methods can differ much. By a learned potential, the surface without its Si atom and with 4 H in its place is metastable by about 1.1 eV. The reacting Si is in a strained three-membered ring, so it's probably more reactive than most of a silica surface. The whole face can rebuild to a lower form. Its own record lists a doubt.", "r²SCAN+rVV10": -1.98, "HSE06-D3(BJ)": -1.78, "rev-vdW-DF2": -1.61, "RPBE": -0.83, "ωB97M-V": -1.9}, {"member": "bare amorphous HfO₂", "note": "[surface] + 4 HCOOH → [vacancy, 4 H] + Hf(HCOO)₄. Its own record lists a doubt.", "r²SCAN+rVV10": -3.37, "HSE06-D3(BJ)": -2.87, "rev-vdW-DF2": -2.82, "RPBE": -2.12, "ωB97M-V": -3.23}, {"member": "bare anatase TiO₂(101)", "note": "[surface] + 4 HCOOH → [vacancy, 4 H] + Ti(HCOO)₄. Around the vacancy, 1 proton lies under the surface, and no way there was calculated. So that state's energy isn't that of binding on top. Its own record lists a doubt.", "r²SCAN+rVV10": -0.81, "HSE06-D3(BJ)": 0.0, "rev-vdW-DF2": -0.47, "RPBE": 0.43, "ωB97M-V": -0.54}, {"member": "bare monoclinic HfO₂(-111)", "note": "[surface] + 4 HCOOH → [vacancy, 4 H] + Hf(HCOO)₄.", "r²SCAN+rVV10": -1.9, "HSE06-D3(BJ)": -1.37, "rev-vdW-DF2": -1.52, "RPBE": -1.03, "ωB97M-V": -1.74}, {"member": "bare monoclinic ZrO₂(-111)", "note": "[surface] + 4 HCOOH → [vacancy, 4 H] + Zr(HCOO)₄.", "r²SCAN+rVV10": -1.74, "HSE06-D3(BJ)": -1.16, "rev-vdW-DF2": -1.39, "RPBE": -0.93, "ωB97M-V": -1.59}, {"member": "bare rutile GeO₂(110)", "note": "[surface] + 4 HCOOH → [vacancy, 4 H] + Ge(HCOO)₄. Its own record lists a doubt.", "r²SCAN+rVV10": -1.5, "HSE06-D3(BJ)": -0.99, "rev-vdW-DF2": -1.14, "RPBE": -0.35, "ωB97M-V": -1.32}, {"member": "bare rutile SnO₂(110)", "note": "[surface] + 4 HCOOH → [vacancy, 4 H] + Sn(HCOO)₄. Its own record lists a doubt.", "r²SCAN+rVV10": -2.19, "HSE06-D3(BJ)": -1.53, "rev-vdW-DF2": -1.81, "RPBE": -1.21, "ωB97M-V": -1.94}, {"member": "bare rutile TiO₂(110)", "note": "[surface] + 4 HCOOH → [vacancy, 4 H] + Ti(HCOO)₄. Its own record lists a doubt.", "r²SCAN+rVV10": -1.14, "HSE06-D3(BJ)": -0.37, "rev-vdW-DF2": -0.7, "RPBE": 0.22, "ωB97M-V": -0.91}], "agreement": {"margin": 0.03, "all methods but RPBE": {"on_each_member's_sign": {"agree": 7, "disagree": 0, "too_close_to_tell": 1}, "on_each_pair's_order": {"agree": 27, "disagree": 1}}, "all methods": {"on_each_member's_sign": {"agree": 6, "disagree": 2}, "on_each_pair's_order": {"agree": 25, "disagree": 3}}, "HSE06-D3(BJ) against r²SCAN+rVV10": {"on_each_member's_sign": {"agree": 7, "disagree": 0, "too_close_to_tell": 1}, "on_each_pair's_order": {"agree": 27, "disagree": 1}, "mean_difference": 0.57, "mean_absolute_difference_as_percent_of_the_mean_size": 31.2, "mean_absolute_difference_in_changes_between_members_as_percent_of_their_mean_size": 24.7}, "rev-vdW-DF2 against r²SCAN+rVV10": {"on_each_member's_sign": {"agree": 8, "disagree": 0}, "on_each_pair's_order": {"agree": 28, "disagree": 0}, "mean_difference": 0.396, "mean_absolute_difference_as_percent_of_the_mean_size": 21.7, "mean_absolute_difference_in_changes_between_members_as_percent_of_their_mean_size": 8.0}, "ωB97M-V against r²SCAN+rVV10": {"on_each_member's_sign": {"agree": 8, "disagree": 0}, "on_each_pair's_order": {"agree": 28, "disagree": 0}, "mean_difference": 0.182, "mean_absolute_difference_as_percent_of_the_mean_size": 10.0, "mean_absolute_difference_in_changes_between_members_as_percent_of_their_mean_size": 8.6}, "RPBE against r²SCAN+rVV10": {"on_each_member's_sign": {"agree": 6, "disagree": 2}, "on_each_pair's_order": {"agree": 26, "disagree": 2}, "mean_difference": 1.1, "mean_absolute_difference_as_percent_of_the_mean_size": 60.2, "mean_absolute_difference_in_changes_between_members_as_percent_of_their_mean_size": 26.4}}}, {"quantity": "the energy of the whole removal from the bulk crystal, in eV", "methods_and_checks": ["A model of a step in thermal atomic layer etching. Materials and reagents are varied systematically, so this pair needn't be a known or workable etch. Each value is the energy of its equation's right side less the left, so a large positive one is a very unfavourable step. What isn't in square brackets is a gas. Each gas is the one written molecule, though some would condense or form dimers, as those of Al and Ga do strongly. Plane-wave PAW DFT, with no zero-point terms. Learned potentials proposed the structures, r²SCAN+rVV10 converged them, and any other method is a single point on those. RPBE has no dispersion term, so can put a state that dispersion binds, as it does a large adsorbed molecule, far too high. This sort missed our check against whether acetylacetone etches oxide powders continuously, a little or not at all, which tests only an order. Over 9 cases, the energy of an atom's whole removal from one flat face in r²SCAN+rVV10 put 7 of 20 like pairs (35%) in the measured order, where the mark was 75% and chance gives 50%. So these energies alone don't tell which oxides an acid etches. No other acid was tested. Split afterwards, 4 of 6 pairs of one valence were right, but only 3 of the other 14. The likely reason is that these energies lack the entropy of the gas that is used up, and so favour a metal that takes more ligands. With two or more ligands on the atom, one search alone can miss a far lower form. "], "members": [{"member": "bare anatase TiO₂(101)", "note": "[Ti's share of the crystal] + 4 HCOOH → Ti(HCOO)₄ + 2 H₂O. It doesn't depend on the face. Its own record lists a doubt.", "r²SCAN+rVV10": 0.75, "HSE06-D3(BJ)": 1.36, "rev-vdW-DF2": 0.83, "ωB97M-V": 0.97}, {"member": "bare monoclinic HfO₂(-111)", "note": "[Hf's share of the crystal] + 4 HCOOH → Hf(HCOO)₄ + 2 H₂O. It doesn't depend on the face.", "r²SCAN+rVV10": 0.61, "HSE06-D3(BJ)": 0.99, "rev-vdW-DF2": 0.65, "RPBE": 0.3, "ωB97M-V": 0.71}, {"member": "bare monoclinic ZrO₂(-111)", "note": "[Zr's share of the crystal] + 4 HCOOH → Zr(HCOO)₄ + 2 H₂O. It doesn't depend on the face.", "r²SCAN+rVV10": 0.58, "HSE06-D3(BJ)": 1.06, "rev-vdW-DF2": 0.65, "RPBE": 0.29, "ωB97M-V": 0.73}, {"member": "bare rutile GeO₂(110)", "note": "[Ge's share of the crystal] + 4 HCOOH → Ge(HCOO)₄ + 2 H₂O. It doesn't depend on the face. Its own record lists a doubt.", "r²SCAN+rVV10": 0.95, "HSE06-D3(BJ)": 1.19, "rev-vdW-DF2": 0.83, "RPBE": 0.47, "ωB97M-V": 1.09}, {"member": "bare rutile SnO₂(110)", "note": "[Sn's share of the crystal] + 4 HCOOH → Sn(HCOO)₄ + 2 H₂O. It doesn't depend on the face. Its own record lists a doubt.", "r²SCAN+rVV10": 0.32, "HSE06-D3(BJ)": 0.74, "rev-vdW-DF2": 0.22, "RPBE": -0.04, "ωB97M-V": 0.58}, {"member": "bare rutile TiO₂(110)", "note": "[Ti's share of the crystal] + 4 HCOOH → Ti(HCOO)₄ + 2 H₂O. It doesn't depend on the face. Its own record lists a doubt.", "r²SCAN+rVV10": 0.74, "HSE06-D3(BJ)": 1.34, "rev-vdW-DF2": 0.8, "RPBE": 0.65, "ωB97M-V": 0.99}]}]}